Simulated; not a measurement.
{"property": "binding energies and charge levels of a defect pair", "host": "germanium", "formula": "Ge", "space_group": "Fd-3m", "defect": "Bi on a site of Ge next to P on a site of Ge", "symbol": "Bi_Ge–P_Ge", "method": "The defects' values and the gaps are calculated by DFT, and not measured. The main ones are the hybrid HSE06's, with r²SCAN's beside them where those were obtained. The program is the DFT code, a plane-wave PAW code, at 420 eV, with one mean-value k-point in each supercell. In every functional the cell is held at r²SCAN's lattice, and the host's sites and the distances between them are r²SCAN's. At each charge r²SCAN relaxed many starts in the small cell (sites, bonds made or broken, spins and random moves), and the best of those in the main cell. HSE06 then relaxed the best few at the charges that might be stable, with further starts where a carrier might settle on one atom. In the main cell the lowest states' energies add r²SCAN's change from that k-point to a 2×2×2 mesh. Charged cells have Kumagai and Oba's correction (Phys. Rev. B 89, 195205), by our own code, with the static permittivity. Band edges are the perfect crystal's in the same functional, a hybrid's from a coarse mesh plus r²SCAN's change to a fine one, and they aren't shifted to the measured gap. As a check of the size, r²SCAN's lowest structures were relaxed again in the large cell. There is no spin–orbit coupling, dispersion term or vibrational energy. Each run's spin is collinear and fixed. Open shells with no net spin were tried only on dangling bonds in a covalent crystal, or where some moments had turned over by themselves. Holes on separate anions were mostly tried only with parallel spins, so their net spin is undecided.", "known_error": "Against 60 measured levels of pairs, most of them in Si and none a deep one in an oxide, this method's HSE06 missed by 0.09 eV on average and by at most 0.42, so close levels or spins may be in the wrong order, and 14 of the 60 came out metastable or at or beyond a band's edge. Against 18 measured binding energies HSE06 missed by 0.21 eV on average and by at most 0.74, nearly always binding too strongly. Other functionals' values weren't checked against measurements. Levels in wide-gap oxides and nitrides are probably less sure, since they move with the share of exact exchange. The large cell moved about 95% of r²SCAN's levels and bindings by 0.09 eV or less, though it tends to move a layered host's further. Searching 61 defects again, with three times the random moves, found a lower state in HSE06 for 5 of them, by 0.2 to 0.5 eV, and at 7 of 183 stable charges.", "definitions": "The two parts are nearest neighbours of their kinds of site, and an interstitial lies beside its partner or on an atom beside it. A binding energy is the separate parts' energy less the pair's, so it's positive where they attract. At a fixed charge the parts share it in the cheapest way that their counted states allow, which may leave a hole (h⁺) or an electron (e⁻) to the crystal. At a given Fermi level each has its own stable charge, and electrons come and go at that level. A neutral defect is the lowest of its neutral state and its charged ones with their carriers given to the crystal, at the band's edge or self-trapped. Each charge has the lowest sites, shape and spin that were found for it, so a level may join states on unlike sites. Levels are thermodynamic. Stable charges, structures and unlabelled values are HSE06's. A level at or just beyond an edge is of a localised state, and may lie inside the real gap, above all where HSE06's is too narrow. Another functional's values are for the same charges, from its own valence band, and may lie outside its own gap. They're left out where no such state was obtained in it, or its lowest isn't counted. A state isn't counted if a carrier has over 30% of its weight spread on the far half of the atoms, so shallow, hydrogen-like levels are missing, and such a donor or acceptor shows as charged across the gap. Nor is one in which the host breaks down at an extreme charge, by joining its anions with more holes than the parts bring or by further atoms leaving their sites, though most that have a milder charge's shape do count, as do most pairs with v_O at +2. Such states weren't searched in full. A state's energy is its cell's less the perfect cell's, with its electrons exchanged at the valence band's top and no reservoir for its atoms. Its nearest atoms are in Å from its middle. An atom's moment is the spin in its share of the cell, which can be a neighbour's dangling bond's. A small v is a vacancy.", "notes_with_values_in_HSE06_unless_they_name_another_method": [], "band_gap_eV": {"HSE06": 0.75, "r2SCAN": 0.35}, "binding_energies": {"at_fixed_charge": [{"reaction": "Bi_Ge(+1) + P_Ge(+1) → Bi_Ge–P_Ge(+2)", "binding_eV": {"HSE06": -0.35, "r2SCAN": -0.31, "r2SCAN_in_the_large_cell": -0.31}}, {"reaction": "Bi_Ge(+1) + P_Ge(+1) + 2 e⁻ → Bi_Ge–P_Ge(0)", "binding_eV": {"HSE06": 0.6}}], "by_fermi_level_in_HSE06": [{"fermi_level": "the valence band's top", "reaction": "Bi_Ge(+1) + P_Ge(+1) → Bi_Ge–P_Ge(+2)", "binding_eV": {"HSE06": -0.35}}, {"fermi_level": "mid-gap", "reaction": "Bi_Ge(+1) + P_Ge(+1) + 2 e⁻ → Bi_Ge–P_Ge(0)", "binding_eV": {"HSE06": -0.15}}, {"fermi_level": "the conduction band's bottom", "reaction": "Bi_Ge(+1) + P_Ge(+1) + 2 e⁻ → Bi_Ge–P_Ge(0)", "binding_eV": {"HSE06": 0.6}}], "between_neutral_defects_in_HSE06": {"binding_eV": {"HSE06": 0.6}, "with_their_carriers_in_the_crystal": ["Bi_Ge(+1)", "P_Ge(+1)"]}, "further_apart_in_r2SCAN": {"charge": 2, "about": "Some pairings beyond nearest neighbours, on the nearest pair's kinds of site, each relaxed once at its spin, with no search. A negative energy means that it's bound more strongly.", "pairings": [{"sites_apart_Å": 4.01, "energy_above_the_nearest_pair_eV": {"r2SCAN": -0.11}}, {"sites_apart_Å": 4.71, "energy_above_the_nearest_pair_eV": {"r2SCAN": -0.12}}, {"sites_apart_Å": 5.68, "energy_above_the_nearest_pair_eV": {"r2SCAN": -0.16}}]}}, "stable_charges_in_HSE06": [2, 0], "charge_transition_levels": [{"transition": "(+2/0)", "above_valence_band_eV": {"HSE06": 0.28, "r2SCAN": 0.1, "r2SCAN_in_the_large_cell": 0.11}, "below_conduction_band_in_HSE06_eV": 0.47}], "levels_of_metastable_charges_between": [{"transition": "(+2/+1)", "above_valence_band_eV": {"HSE06": 0.34, "r2SCAN": 0.11}, "below_conduction_band_in_HSE06_eV": 0.41}, {"transition": "(+1/0)", "above_valence_band_eV": {"HSE06": 0.22, "r2SCAN": 0.1}, "below_conduction_band_in_HSE06_eV": 0.53}], "parts_alone": {"Bi_Ge": {"stable_charges_in_HSE06": [1], "charge_transition_levels": []}, "P_Ge": {"stable_charges_in_HSE06": [1], "charge_transition_levels": []}}, "states": [{"method": "HSE06, with r²SCAN's change to the finer mesh in its energy", "charge": 2, "stable_for_fermi_levels_eV": [0.0, 0.28], "net_spin_μB": 0, "structure": "One Bi lies on a 4-fold site of Ge, with 1 P at 2.65 Å and 3 Ge at 2.71 Å. One P lies on a 4-fold site of Ge, with 3 Ge at 2.42 Å and 1 Bi at 2.65 Å. Those two atoms are 2.65 Å apart.", "energy_eV": {"HSE06": -4563.511}, "of_which_Kumagai_Oba_correction_eV": 0.337, "nearest_atoms": ["Bi 0.76 -0.77 0.77", "P -0.76 0.77 -0.77", "Ge 0.74 2.11 -2.11", "Ge -2.10 2.10 0.73", "Ge -2.10 -0.73 -2.10", "Ge 2.31 -2.30 -0.83", "Ge 2.31 0.83 2.30", "Ge -0.84 -2.32 2.32"]}, {"method": "HSE06, with r²SCAN's change to the finer mesh in its energy", "charge": 1, "stable_for_fermi_levels_eV": null, "net_spin_μB": 1, "structure": "One Bi lies on a 4-fold site of Ge, with 3 Ge at 2.70 to 2.71 Å and 1 P at 2.76 Å. One P lies 0.36 Å from a 4-fold site of Ge, with 3 Ge at 2.37 to 2.38 Å and 1 Bi at 2.76 Å. Those two atoms are 2.76 Å apart. Its largest moments, in μB, are 0.24 on P and 0.13 on Bi.", "energy_eV": {"HSE06": -4563.175}, "of_which_Kumagai_Oba_correction_eV": 0.101}, {"method": "HSE06, with r²SCAN's change to the finer mesh in its energy", "charge": 0, "stable_for_fermi_levels_eV": [0.28, 0.75], "net_spin_μB": 0, "structure": "One Bi lies 0.40 Å from a 4-fold site of Ge, with 3 Ge at 2.71 Å and 1 P at 3.30 Å. One P lies between the sites, with 3 Ge at 2.36 Å. A 4-fold site of Ge is empty, 2.06 Å from the Bi and 1.24 Å from the P. Those two atoms are 3.30 Å apart.", "energy_eV": {"HSE06": -4562.958}, "of_which_Kumagai_Oba_correction_eV": 0, "nearest_atoms": ["Bi 1.03 1.03 -1.03", "P -0.87 -0.87 0.87", "Ge 1.24 -1.62 1.62", "Ge -1.62 -1.62 -1.23", "Ge -1.62 1.24 1.62", "Ge -0.17 2.75 -2.75", "Ge 2.75 2.75 0.17", "Ge 2.75 -0.17 -2.75", "Ge -3.05 -0.15 3.05", "Ge -0.15 -3.05 3.05", "Ge -3.05 -3.05 0.15"], "next_state_found": {"method": "HSE06", "higher_by_eV": {"HSE06": 0.56}, "net_spin_μB": 0, "structure": "One Ge lies between the sites, with 1 P at 2.43 Å and 5 Ge at 2.46 to 3.12 Å. One Bi lies 0.44 Å from a 4-fold site of Ge, with 4 Ge at 2.71 to 3.37 Å. One P lies on a 4-fold site of Ge, with 4 Ge at 2.40 to 2.43 Å. A 4-fold site of Ge is empty, 1.35 Å from the Ge, 2.02 Å from the Bi and 2.59 Å from the P."}}], "search": {"charges_tried": [-2, -1, 0, 1, 2, 3, 4], "r2SCAN_relaxations_in_the_small_cell": 370, "r2SCAN_relaxations_in_the_main_cell": 25, "HSE06_relaxations": 4}, "host_crystal": {"lattice": "relaxed in r²SCAN", "primitive_cell_Å": ["0.0000 2.8377 -2.8377", "-2.8373 -2.8377 0.0000", "0.0000 2.8377 2.8377"], "atoms_Å": ["Ge -2.1280 0.7094 -2.1283", "Ge -0.7093 2.1283 2.1283"], "static_permittivity_in_r2SCAN_xx_yy_zz": [17.6, 17.6, 17.6], "supercells": {"small": {"atoms": 64, "nearest_image_Å": 11.3}, "main": {"atoms": 216, "nearest_image_Å": 17.0, "matrix": [[3, 6, 3], [3, 0, 3], [3, 0, -3]], "k_point": [0.23, -0.23, -0.25]}, "large": {"atoms": 440, "nearest_image_Å": 23.7}}}, "run_times": ["search of many r²SCAN relaxations, four at a time, in the small cell, 11 runs (64 atoms): 435 to 3,108 s each on 16 vCPUs (AMD EPYC).", "r²SCAN relaxation, in the main cell: 79 s on 32 vCPUs (AMD EPYC).", "r²SCAN relaxation, in the main cell, 28 runs: 6 to 17 s each on one H100.", "HSE06 band edges, in the primitive cell (2 atoms): 10 s on 32 vCPUs (AMD EPYC).", "r²SCAN band edges, in the primitive cell, 2 runs (2 atoms): 6 to 20 s each on 32 vCPUs (AMD EPYC).", "HSE06 relaxation, in the main cell, 5 runs: 16 to 45 s each on one H100.", "r²SCAN single point, in the main cell on 2×2×2 k-points: 239 s on 32 vCPUs (AMD EPYC).", "r²SCAN single point, in the main cell on 2×2×2 k-points, 11 runs: 11 to 21 s each on one H100.", "r²SCAN single point, in the main cell, 3 runs: 5 to 8 s each on one H100.", "r²SCAN relaxation, in the large cell, 3 runs: 14 to 20 s each on one H100."]}